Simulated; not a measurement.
{"formula": "Fr2RbVF6", "space_group": "R-3m", "property": "effective masses", "method": {"name": "r²SCAN+U without spin–orbit coupling or phonons, as the bare bands' conductivity masses, averaged over each edge's carriers at 300 K", "program": "The DFT code and BoltzTraP2 26.3.1"}, "notes": ["A carrier's mass is the harmonic mean over directions.", "The distance to the next band is the least at one k-point, among the states within 0.1 eV of the edge.", "A density-of-states mass is that of one band with both spins which would hold as many carriers.", "The moments are held in their order, which a real crystal may have lost at 300 K. Another order, even of nearly the same energy, can halve or double a heavy mass.", "Values are capped at 50 mₑ. A heavier mass is only rough, and the interpolation's noise can make it far too light.", "These masses can depend strongly on the U, and with the same U two codes differed by a quarter in one of our tests. Real carriers in such a crystal may hop as small polarons, which are left out.", "Coordinates of k are in the reciprocal axes of the conventional cell.", "The remaining notes are on the crystal's structure and ground state.", "Nearly all the compounds of Fr from which the hull is built are copies of like elements' compounds, so a missing competing phase is likelier than usual.", "In our tests on five chlorides and bromides, the gap in r²SCAN with a U was up to 1.5 eV too narrow. We have tested no fluoride, whose gap may be several eV too narrow.", "r²SCAN+U can choose the wrong magnetic order, or give one to a crystal that really has none.", "With a U, an order of the d orbitals can distort a crystal far more than it really does."], "caution": "Some of these results are doubtful; see the notes after them.", "structure": {"cell": {"a": 6.57, "c": 16.194}, "sites": [["Fr", "6c", 0, 0, 0.2492], ["Rb", "3a", 0, 0, 0], ["V", "3b", 0, 0, 0.5], ["F", "18h", 0.14, 0.86, 0.5697]], "relaxed_in": "r²SCAN+U (U = 1 eV on V)", "starting_structure": "a guess, made by putting other elements into another crystal's structure, with its cell estimated from like compounds, by learned potentials and a fit to DFT's volumes"}, "values": {"electron_mass_mₑ": "over 50", "electron_masses_by_direction_mₑ": {"in the ab plane": "over 50", "along c": "over 50"}, "electron_density_of_states_mass_mₑ": 20, "effective_density_of_conduction_states_at_300_K_per_cm3": 2.2e+21, "conduction_bottom_at": "Γ", "distance_to_the_next_conduction_band_of_its_spin_eV": 1.84, "distance_to_the_conduction_bottom_of_the_other_spin_eV": 1.22, "hole_mass_mₑ": "over 50", "hole_masses_by_direction_mₑ": {"in the ab plane": "over 50", "along c": "over 50"}, "hole_density_of_states_mass_mₑ": 30, "effective_density_of_valence_states_at_300_K_per_cm3": 4.2e+21, "valence_top_at": "zone-boundary point k = (0, 0.5, 1)", "distance_to_the_next_valence_band_of_its_spin_eV": 0.0, "distance_to_the_valence_top_of_the_other_spin_eV": "over 3"}, "ground_state": {"method": "r²SCAN+U", "program": "dft", "energy_above_hull_meV_per_atom": 0, "magnetic_order": "ferromagnetic", "kind_of_order_is_decided_in_this_method": false}, "notes_on_the_results": {"notes": ["Electrons, whose edge lies at Γ: 320 mₑ in the ab plane and 540 along c, with a harmonic mean of 370. Their density-of-states mass, that of one band with both spins which would hold as many carriers as all their valleys do, is 20.0 mₑ. At the edge's own wavevector, the next band of its spin lies 1.84 eV higher. Among the states within 0.1 eV of the edge, that vertical distance is no smaller. The other spin's edge lies about 1.22 eV higher.", "Holes, whose edge lies at the zone-boundary point k = (0, 0.5, 1): 110 mₑ in the ab plane and 250 along c, with a harmonic mean of 140. Their density-of-states mass, that of one band with both spins which would hold as many carriers as all their valleys do, is 30.3 mₑ. At the edge's own wavevector, the next band of its spin lies 0.07 eV lower. Among the states within 0.1 eV of the edge, that vertical distance falls to zero. The other spin's edge lies about 3.54 eV lower.", "The gap of these bands, 1.89 eV, is well under HSE06's, 3.70, but HSE06 can overstate the gaps of such compounds, so either may be the nearer.", "The remaining notes are on the crystal's structure and ground state.", "The crystal's structure is within 0.1 Å of space group Fm-3m.", "The crystal's relaxation began in space group R-3 with 10 atoms in the primitive cell, and ended within 0.03 Å of the higher symmetry of space group R-3m.", "The magnetic order is undecided, since the lowest states are too close to rank with confidence."], "on_the_method": {"known_error": "We have no test on magnets or on bands as narrow as its electrons' and holes', whose masses depend strongly on the functional and the U, and whose real carriers often hop as small polarons."}}, "run_times": {"this_property": ["r²SCAN+U single point with band energies, 4 runs (10 atoms, 6×6×6 k-mesh, spin-polarised): from 26 s (bands at 40 k-points) to 55 s (bands at 320 k-points) on 16 vCPUs (AMD EPYC), summing to 2.6 min.", "BoltzTraP2, band interpolation and Boltzmann transport (10 atoms, 3 bands, 172 irreducible k-points): 4 s on 4 vCPUs (AMD EPYC).", "Together these used 42 vCPU-minutes."]}}